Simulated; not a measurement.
{"series": "A molecule parts over two of the surface's atoms (the proton's relay: none; the surface: hydroxylated α-Al₂O₃(0001), with 15.3 bridging OH per nm²; the atoms to which its halves are drawn: Al and OH)", "what_changes": "the etchant", "about": "These values are gathered from the members' own records, and the series may have further members that aren't given here. A pair of members is compared in the methods that have both. The methods disagree on it if two put it in opposite orders, each by more than any stated margin, and it's otherwise too close to tell if one is within that margin. Signs are counted likewise. A percentage is null where the mean size is within the margin. Agreement between methods doesn't show that they're right.", "quantities": [{"quantity": "the reaction energy, in eV", "methods_and_checks": ["Plane-wave PAW DFT on slabs in the DFT code, with no zero-point terms. A learned potential proposed the structures, r²SCAN+rVV10 converged them, and any other method is a single point on those. This sort of step hasn't been checked against measurements. Where 17 saddles from the same search were set against experiments, mostly for small molecules on silicon and metals, r²SCAN+rVV10's energy from the gas was off by 0.38 eV on average (70% of their mean size), and too low in 16. RPBE has no dispersion term, so can put a state that dispersion binds, as it does a large adsorbed molecule, far too high. The methods' agreement is therefore also counted without it."]}, {"quantity": "the adsorption energy, in eV", "methods_and_checks": ["Plane-wave PAW DFT on slabs in the DFT code, with no zero-point terms. A learned potential proposed the structures, r²SCAN+rVV10 converged them, and any other method is a single point on those. This sort of step hasn't been checked against measurements. Where 17 saddles from the same search were set against experiments, mostly for small molecules on silicon and metals, r²SCAN+rVV10's energy from the gas was off by 0.38 eV on average (70% of their mean size), and too low in 16. RPBE has no dispersion term, so can put a state that dispersion binds, as it does a large adsorbed molecule, far too high. The methods' agreement is therefore also counted without it."], "members": [{"member": "HCl", "r²SCAN+rVV10": -0.5, "HSE06-D3(BJ)": -0.51, "rev-vdW-DF2": -0.45, "RPBE": -0.06, "ωB97M-V": -0.38}, {"member": "HF", "note": "Its own record lists a doubt.", "r²SCAN+rVV10": -0.95, "HSE06-D3(BJ)": -0.89, "rev-vdW-DF2": -0.9, "RPBE": -0.57, "ωB97M-V": -0.84}], "agreement": {"margin": 0.03, "all methods but RPBE": {"on_each_member's_sign": {"agree": 2, "disagree": 0}, "on_each_pair's_order": {"agree": 1, "disagree": 0}}, "all methods": {"on_each_member's_sign": {"agree": 2, "disagree": 0}, "on_each_pair's_order": {"agree": 1, "disagree": 0}}, "HSE06-D3(BJ) against r²SCAN+rVV10": {"on_each_member's_sign": {"agree": 2, "disagree": 0}, "on_each_pair's_order": {"agree": 1, "disagree": 0}, "mean_difference": 0.025, "mean_absolute_difference_as_percent_of_the_mean_size": 4.8, "mean_absolute_difference_in_changes_between_members_as_percent_of_their_mean_size": 15.6}, "rev-vdW-DF2 against r²SCAN+rVV10": {"on_each_member's_sign": {"agree": 2, "disagree": 0}, "on_each_pair's_order": {"agree": 1, "disagree": 0}, "mean_difference": 0.05, "mean_absolute_difference_as_percent_of_the_mean_size": 6.9, "mean_absolute_difference_in_changes_between_members_as_percent_of_their_mean_size": 0.0}, "ωB97M-V against r²SCAN+rVV10": {"on_each_member's_sign": {"agree": 2, "disagree": 0}, "on_each_pair's_order": {"agree": 1, "disagree": 0}, "mean_difference": 0.115, "mean_absolute_difference_as_percent_of_the_mean_size": 15.9, "mean_absolute_difference_in_changes_between_members_as_percent_of_their_mean_size": 2.2}, "RPBE against r²SCAN+rVV10": {"on_each_member's_sign": {"agree": 2, "disagree": 0}, "on_each_pair's_order": {"agree": 1, "disagree": 0}, "mean_difference": 0.41, "mean_absolute_difference_as_percent_of_the_mean_size": 56.6, "mean_absolute_difference_in_changes_between_members_as_percent_of_their_mean_size": 13.3}}}]}